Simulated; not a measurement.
{"formula": "C20H18CdN2O10", "space_group": "P-1", "property": "spin–orbit splittings at the band edges", "method": {"name": "r²SCAN with spin–orbit coupling", "program": "dft", "known_error": "In our tests on 11 semiconductors with no atom heavier than tellurium, r²SCAN's split-off energies were typically 5% under the measured ones (in Carrier and Wei, arXiv:cond-mat/0403409), while its gaps are usually too narrow, and its spin splittings have had only one test against measurement (Sakano et al., arXiv:1205.3005)."}, "notes": ["The bands, and so the gap, were made self-consistent with spin–orbit coupling, with no atom moved.", "The crystal has an inversion, which with time reversal keeps every level twofold, so no band's spins are split.", "Coordinates of k are in the reciprocal axes of the conventional cell.", "The remaining notes are on the crystal's structure and ground state.", "The gap in r²SCAN+rVV10 is typically 20 to 30% too narrow, by our tests."], "values": {"r²SCAN_gap_without_the_coupling_eV": 1.9, "r²SCAN_gap_with_the_coupling_eV": 1.9, "valence_top_at": "zone-boundary point k = (0.5, 0, 0)", "conduction_bottom_at": "zone-boundary point k = (0.5, 0.5, 0.5)", "valence_spin_splitting_meV": 0, "valence_spin_splitting_coefficient_α_eV_Å": 0, "conduction_spin_splitting_meV": 0, "conduction_spin_splitting_coefficient_α_eV_Å": 0}, "structure": {"cell": {"a": 7.815, "b": 8.058, "c": 8.281, "alpha": 84.93, "beta": 71.61, "gamma": 86.08}, "sites": [["N", "2i", 0.4489, 0.7743, 0.6341], ["H", "2i", 0.0658, 0.5992, 0.6165], ["H", "2i", 0.0991, 0.6517, 0.3964], ["H", "2i", 0.2042, 0.3175, 0.703], ["H", "2i", 0.2995, 0.1711, -0.0298], ["H", "2i", 0.3007, 1.0117, 0.0946], ["H", "2i", 0.3419, 0.5198, 0.1814], ["H", "2i", 0.3299, 0.8495, 0.6653], ["H", "2i", 0.3933, 0.6851, 0.8855], ["H", "2i", 0.4909, 0.1402, 0.6194], ["Cd", "1a", 0, 0, 0], ["C", "2i", 0.0426, 0.6076, 0.0325], ["C", "2i", 0.0533, 0.9709, 0.5983], ["C", "2i", 0.0846, 0.5481, 0.4935], ["C", "2i", 0.1283, 0.4435, 0.9842], ["C", "2i", 0.129, 0.9856, 0.4113], ["C", "2i", 0.2506, 0.4352, 0.4485], ["C", "2i", 0.2909, 0.324, 0.5723], ["C", "2i", 0.3662, 0.4355, 0.2815], ["C", "2i", 0.4447, 0.2225, 0.5291], ["C", "2i", 0.4857, 0.6743, 0.758], ["O", "2i", 0.0954, 0.7365, 0.0738], ["O", "2i", 0.1211, 0.9341, 0.717], ["O", "2i", 0.2872, 0.0486, 0.9818], ["O", "2i", 0.2821, 0.3779, 0.9632], ["O", "2i", 0.2827, 0.9681, 0.308]], "relaxed_in": "r²SCAN+rVV10", "starting_structure": "a measured one from the Crystallography Open Database"}, "ground_state": {"method": "r²SCAN+rVV10", "program": "dft", "energy_above_hull_meV_per_atom": 238, "magnetic_order": "none"}, "notes_on_the_results": {"notes": ["Without the coupling, neither edge is a threefold level that lies clear of the other bands, so no split-off energy is given."]}, "run_times": {"this_property": ["r²SCAN single point, 2 runs (51 atoms): 9 s (3×3×3 k-mesh) and 23 s (80 k-points) on 16 vCPUs (AMD EPYC).", "r²SCAN single point with band energies, 3 runs (51 atoms, 3×3×3 k-mesh): from 15 s (bands at 44 k-points) to 38 s (bands at 108 k-points) on 16 vCPUs (AMD EPYC), summing to 69 s.", "r²SCAN+SOC single point with band energies (51 atoms, 3×3×3 k-mesh, with a search for the band edges over many further k-points): 32 s on 16 vCPUs (AMD EPYC).", "Together these used 35 vCPU-minutes."]}}